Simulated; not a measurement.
{"material": "amorphous SiO₂/largely crystalline HfO₂ with an oxide layer of 75% Ac and 25% Mg", "family": "dipole layers between amorphous silica and largely crystalline hafnia", "design": {"dopant": "Mg", "codopant": "Ac", "share": 75}, "added_cations_1e14_per_cm2": {"Ac": 5.44, "Mg": 1.81}, "method": "Learned potentials made this structure. NEP89 quenched the two films, and PET-MAD relaxed them, and then, with every mass set to 25 u, melted the middle of the stack at 5000 K, held it at 3200 K for 4.5 ps, cooled it to 1400 K in 9 ps and then to 100 K, and relaxed it. r²SCAN at 500 eV (PAW, Γ point, dipole correction) then relaxed it for up to 12 steps, towards 0.12 eV/Å. Atoms tagged 0 stayed where the potentials put them, and those tagged 2 moved as one body. The undoped stacks' and crystalline oxides' values were calculated beforehand in the DFT code, with the same PAW files. A threshold shift is the vacuum step of a blank, which is the same stack with a layer of HfO₂, less this stack's.", "check_against_measurements": "This method missed its check: for six elements, differences between mean shifts were 0.32 V off, where 0.25 was allowed and predicting no change gives 0.44. That supports a large change's direction, and not its size. The other quantities are unchecked. No measured shift was compared for Ac.", "limits": "There is no silicon channel, gate metal or fixed charge, and the layer was put at the interface by hand. The potentials have no explicit long-range electrostatics. PET-MAD's energies favour large dipoles more than r²SCAN's do, so it probably exaggerates differences between layers. The slab's free faces can set its gap. The melt's height is fixed by an assumed volume for each oxide, which the added thickness mostly repeats.", "note": "This is one small glass. Its step scatters from glass to glass by 0.6 to 1.2 V, depending on the layer, so only the mean of many is a prediction. A state's shares are as the DFT code divides it among the atoms, and another division would give other shares.", "zero_of_the_shifts": "The blank only adds HfO₂ to HfO₂, which should shift nothing, yet its vacuum step lies 0.26 ± 0.05 V from that of the stack with no layer, for an unknown cause. So the zero of these shifts is unsure by about that much, and those from the blank were mostly more negative than the measured ones.", "threshold_shift_of_all_cells_V": {"mean": -0.437, "standard_error": 0.076, "cells": 127, "mean_from_the_stack_with_no_layer": -0.168}, "r2SCAN": {"vacuum_step_hafnia_less_silica_eV": -1.473, "slab_gap_eV": 4.142, "highest_filled_state_shares": {"O": 0.94, "Si": 0.01, "Hf": 0.0, "Ac": 0.03, "Mg": 0.01}, "lowest_empty_state_shares": {"O": 0.57, "Si": 0.03, "Hf": 0.22, "Ac": 0.17, "Mg": 0.02}, "threshold_shift_V": -0.207, "largest_force_left_eV_per_angstrom": 0.076, "dopants": {"Ac": {"effective_coordination_number": 5.89, "oxygen_bond_angstrom": 2.551, "share_of_its_oxygens_on_Si": 0.46, "share_of_its_oxygens_on_Hf": 0.62}, "Mg": {"effective_coordination_number": 3.62, "oxygen_bond_angstrom": 1.93, "share_of_its_oxygens_on_Si": 0.88, "share_of_its_oxygens_on_Hf": 0.0}}, "Si_O_Si_bridges": 41, "oxygens_on_one_Si": 14, "O_O_bonds": 0}, "structure_from_the_learned_potentials": {"cell_angstrom": [10.5, 10.5, 29.0], "elements": "O O Si O O Si O Si Si O O O Si O O O O O O O O O O Si O O O O O Si Si O Si Si O O O O Si O O O O Si Si O Si Si Si O O Si Si O Si O O O Si O O O Si O Si O O Si O O O Si O O Hf O O O Hf O Hf O O O O O O Hf O O Hf O O O O O Hf O Hf O Hf O Hf O Hf Hf O Hf Hf Hf O Hf O O Hf O O Hf O Hf O Hf O O O O O O O O Hf Hf O Hf O O O O Hf O Hf O O O Ac O O O Ac O Ac Mg Ac Ac O O O O O O O Mg Ac", "tags": "1011100100000111101111000110011001011110001000101000001011010010000110101212212112111221121111211222112222122221212121221122122111121112222112121111111111111111111", "positions_angstrom": [[9.265, 9.931, 13.413], [4.267, 9.809, 8.652], [1.578, 1.234, 11.29], [4.206, 2.086, 14.269], [0.287, 1.928, 10.617], [1.011, 0.326, 6.605], [6.202, 9.382, 6.732], [8.238, 10.394, 12.191], [4.406, 6.244, 7.073], [1.91, 1.123, 5.503], [3.037, 5.492, 7.464], [6.726, 3.792, 5.044], [10.164, 8.204, 6.492], [1.212, 6.489, 9.698], [8.622, 1.45, 11.845], [2.311, 8.878, 10.115], [8.975, 3.874, 11.024], [7.624, 4.59, 7.462], [1.81, 7.758, 12.582], [8.094, 6.588, 13.293], [2.202, 2.126, 12.495], [2.653, 0.956, 10.1], [8.337, 10.475, 7.722], [10.288, 6.881, 9.033], [7.386, 8.302, 8.77], [1.909, 4.002, 9.223], [8.5, 9.557, 10.835], [5.408, 3.419, 7.326], [9.9, 5.67, 8.027], [2.291, 9.054, 11.744], [6.643, 6.79, 12.654], [10.489, 1.35, 7.31], [3.357, 1.663, 6.03], [2.0, 5.204, 10.317], [8.288, 2.269, 6.39], [1.301, 4.915, 11.728], [5.881, 5.462, 12.119], [3.641, 5.421, 10.63], [7.95, 8.154, 10.258], [9.252, 4.658, 5.54], [2.946, 2.609, 7.311], [0.332, 9.541, 5.879], [6.997, 4.76, 16.052], [2.288, 4.052, 7.639], [7.985, 3.82, 6.072], [8.599, 2.178, 9.026], [9.224, 2.395, 10.557], [4.647, 9.438, 7.111], [2.765, 10.118, 9.177], [0.233, 6.815, 5.857], [1.908, 10.267, 7.829], [6.268, 4.406, 8.315], [8.918, 1.454, 7.628], [4.84, 5.424, 5.708], [5.724, 5.484, 16.696], [10.433, 8.205, 8.106], [0.62, 6.164, 14.411], [6.017, 4.037, 9.882], [7.622, 9.087, 7.385], [9.172, 7.083, 10.216], [4.16, 0.255, 6.258], [5.475, 5.844, 8.282], [3.493, 2.964, 13.103], [4.175, 7.852, 6.864], [10.364, 5.351, 6.495], [8.543, 8.26, 6.332], [1.026, 4.237, 6.638], [5.002, 4.588, 11.055], [6.724, 7.746, 11.264], [4.233, 2.712, 5.114], [6.801, 10.342, 12.858], [5.255, 3.833, 5.729], [8.066, 4.192, 19.636], [6.712, 0.708, 23.896], [6.935, 2.475, 19.787], [6.716, 4.207, 23.906], [1.461, 0.706, 23.896], [5.342, 2.41, 18.446], [2.757, 9.448, 23.527], [3.217, 9.046, 18.773], [7.201, 5.97, 19.852], [9.483, 2.456, 22.137], [5.635, 7.671, 20.16], [2.867, 4.196, 13.939], [5.62, 0.584, 20.245], [9.154, 7.708, 23.948], [6.761, 5.954, 21.944], [4.175, 4.204, 18.829], [2.75, 0.861, 19.75], [6.757, 9.458, 21.939], [1.473, 5.818, 19.819], [0.277, 0.766, 20.254], [8.286, 7.776, 20.085], [8.136, 0.736, 20.116], [6.762, 2.464, 21.942], [2.672, 3.027, 18.072], [9.387, 1.149, 14.614], [1.509, 5.952, 21.944], [2.759, 2.452, 23.53], [6.713, 7.709, 23.898], [7.062, 9.462, 19.826], [5.594, 4.148, 20.346], [8.009, 9.454, 23.523], [4.229, 9.45, 22.137], [0.095, 0.706, 22.423], [8.01, 2.454, 23.527], [1.168, 10.285, 11.971], [8.01, 5.955, 23.529], [2.758, 5.95, 23.532], [0.094, 7.705, 22.423], [3.903, 7.702, 23.954], [4.341, 0.474, 18.604], [3.907, 4.2, 23.956], [5.736, 5.665, 18.383], [5.344, 7.702, 22.426], [0.323, 6.115, 18.167], [4.232, 5.952, 22.144], [9.442, 0.733, 18.58], [1.461, 7.702, 23.899], [0.098, 4.205, 22.427], [9.569, 3.094, 14.858], [1.562, 9.621, 19.829], [9.154, 0.702, 23.948], [9.481, 9.456, 22.131], [4.509, 4.403, 16.64], [3.902, 0.697, 23.95], [1.512, 2.462, 21.943], [8.131, 6.398, 18.038], [0.638, 7.741, 20.192], [4.038, 0.883, 16.692], [4.608, 7.63, 18.428], [5.348, 4.204, 22.43], [9.376, 8.021, 16.238], [1.497, 2.576, 19.731], [3.208, 6.201, 18.758], [4.234, 2.454, 22.143], [1.508, 9.453, 21.94], [9.157, 4.203, 23.95], [5.343, 0.702, 22.424], [2.775, 4.176, 20.249], [9.589, 7.79, 18.331], [1.465, 4.204, 23.905], [7.992, 2.132, 17.961], [9.482, 5.955, 22.14], [5.966, 2.256, 15.926], [5.714, 9.417, 18.14], [5.342, 7.075, 16.482], [0.274, 4.203, 20.222], [7.191, 8.673, 15.654], [3.656, 9.611, 12.297], [9.233, 4.305, 17.378], [2.148, 5.858, 13.219], [9.673, 4.821, 13.03], [0.52, 8.456, 14.584], [7.798, 0.608, 15.582], [0.511, 0.522, 15.418], [0.223, 2.261, 18.054], [5.796, 7.717, 13.661], [0.334, 9.601, 18.261], [8.29, 9.537, 18.155], [4.509, 3.291, 11.887], [5.412, 9.181, 12.39], [2.209, 2.292, 15.892]]}, "structure_after_r2SCAN": {"cell_angstrom": [10.5, 10.5, 29.0], "elements": "O O Si O O Si O Si Si O O O Si O O O O O O O O O O Si O O O O O Si Si O Si Si O O O O Si O O O O Si Si O Si Si Si O O Si Si O Si O O O Si O O O Si O Si O O Si O O O Si O O Hf O O O Hf O Hf O O O O O O Hf O O Hf O O O O O Hf O Hf O Hf O Hf O Hf Hf O Hf Hf Hf O Hf O O Hf O O Hf O Hf O Hf O O O O O O O O Hf Hf O Hf O O O O Hf O Hf O O O Ac O O O Ac O Ac Mg Ac Ac O O O O O O O Mg Ac", "tags": "1011100100000111101111000110011001011110001000101000001011010010000110101212212112111221121111211222112222122221212121221122122111121112222112121111111111111111111", "positions_angstrom": [[9.27, 9.831, 13.43], [4.267, 9.809, 8.652], [1.565, 1.324, 11.206], [4.139, 2.141, 14.065], [0.251, 1.928, 10.503], [1.011, 0.326, 6.605], [6.202, 9.382, 6.732], [8.307, 10.251, 12.179], [4.406, 6.244, 7.073], [1.91, 1.123, 5.503], [3.037, 5.492, 7.464], [6.726, 3.792, 5.044], [10.164, 8.204, 6.492], [1.255, 6.542, 9.612], [8.687, 1.343, 11.896], [2.27, 8.943, 10.129], [8.905, 3.802, 11.12], [7.624, 4.59, 7.462], [1.955, 7.969, 12.672], [7.847, 6.804, 13.376], [2.109, 2.31, 12.364], [2.635, 1.035, 10.016], [8.337, 10.475, 7.722], [10.288, 6.881, 9.033], [7.386, 8.302, 8.77], [1.919, 4.03, 9.225], [8.563, 9.461, 10.802], [5.408, 3.419, 7.326], [9.9, 5.67, 8.027], [2.32, 9.228, 11.751], [6.449, 6.798, 12.593], [10.489, 1.35, 7.31], [3.357, 1.663, 6.03], [2.042, 5.275, 10.277], [8.288, 2.269, 6.39], [1.324, 5.102, 11.689], [5.892, 5.361, 12.102], [3.692, 5.471, 10.543], [7.946, 8.082, 10.24], [9.252, 4.658, 5.54], [2.946, 2.609, 7.311], [0.332, 9.541, 5.879], [6.713, 4.883, 15.836], [2.288, 4.052, 7.639], [7.985, 3.82, 6.072], [8.599, 2.178, 9.026], [9.2, 2.368, 10.571], [4.647, 9.438, 7.111], [2.764, 10.151, 9.178], [0.233, 6.815, 5.857], [1.908, 10.267, 7.829], [6.268, 4.406, 8.315], [8.918, 1.454, 7.628], [4.84, 5.424, 5.708], [5.435, 5.664, 16.418], [10.433, 8.205, 8.106], [0.676, 6.31, 14.386], [6.087, 4.04, 9.863], [7.622, 9.087, 7.385], [9.168, 7.002, 10.223], [4.16, 0.255, 6.258], [5.475, 5.844, 8.282], [3.485, 3.044, 12.913], [4.175, 7.852, 6.864], [10.364, 5.351, 6.495], [8.543, 8.26, 6.332], [1.026, 4.237, 6.638], [5.009, 4.577, 10.979], [6.665, 7.659, 11.146], [4.233, 2.712, 5.114], [6.836, 10.108, 12.768], [5.255, 3.833, 5.729], [7.797, 4.379, 19.391], [6.441, 0.902, 23.62], [6.675, 2.671, 19.517], [6.444, 4.401, 23.63], [1.19, 0.899, 23.621], [5.081, 2.605, 18.216], [2.485, 9.642, 23.252], [2.933, 9.228, 18.475], [6.927, 6.157, 19.57], [9.211, 2.649, 21.861], [5.356, 7.85, 19.892], [3.004, 4.359, 13.7], [5.344, 0.782, 20.004], [8.882, 7.901, 23.673], [6.489, 6.148, 21.668], [3.903, 4.404, 18.571], [2.466, 1.039, 19.512], [6.486, 9.651, 21.663], [1.224, 6.012, 19.549], [-0.011, 0.937, 19.984], [8.005, 7.973, 19.849], [7.868, 0.925, 19.84], [6.49, 2.658, 21.666], [2.413, 3.206, 17.857], [9.37, 1.37, 14.268], [1.238, 6.145, 21.668], [2.488, 2.645, 23.254], [6.442, 7.902, 23.622], [6.792, 9.653, 19.549], [5.329, 4.365, 20.085], [7.737, 9.648, 23.247], [3.958, 9.644, 21.861], [-0.176, 0.899, 22.147], [7.738, 2.647, 23.251], [1.16, 10.416, 11.953], [7.738, 6.148, 23.253], [2.486, 6.143, 23.256], [-0.177, 7.898, 22.147], [3.631, 7.895, 23.678], [4.055, 0.657, 18.349], [3.636, 4.394, 23.68], [5.472, 5.857, 18.103], [5.072, 7.896, 22.15], [0.089, 6.311, 17.914], [3.96, 6.146, 21.868], [9.161, 0.919, 18.282], [1.189, 7.895, 23.623], [-0.173, 4.399, 22.151], [9.604, 3.304, 14.62], [1.293, 9.813, 19.537], [8.882, 0.896, 23.672], [9.209, 9.649, 21.855], [4.198, 4.602, 16.402], [3.63, 0.89, 23.674], [1.24, 2.655, 21.667], [7.882, 6.581, 17.797], [0.359, 7.935, 19.939], [3.77, 1.079, 16.476], [4.366, 7.829, 18.129], [5.077, 4.398, 22.155], [9.25, 8.156, 16.052], [1.224, 2.759, 19.459], [2.958, 6.409, 18.514], [3.962, 2.648, 21.867], [1.236, 9.646, 21.664], [8.886, 4.396, 23.674], [5.072, 0.896, 22.148], [2.511, 4.373, 20.004], [9.327, 7.969, 18.106], [1.193, 4.398, 23.629], [7.712, 2.326, 17.705], [9.21, 6.148, 21.864], [5.839, 2.405, 15.753], [5.44, 9.624, 17.913], [5.09, 7.264, 16.196], [0.01, 4.403, 19.961], [7.152, 8.812, 15.193], [3.693, 9.922, 12.098], [9.025, 4.492, 17.129], [2.216, 6.049, 13.192], [9.64, 5.16, 12.916], [0.658, 8.652, 14.76], [7.803, 0.878, 15.284], [0.456, 0.765, 15.152], [-0.056, 2.457, 17.824], [5.411, 7.71, 13.385], [0.088, 9.784, 17.969], [8.031, 9.709, 17.894], [4.474, 3.222, 11.651], [5.342, 9.182, 12.102], [2.05, 2.626, 15.594]]}, "run_times": ["melt and quench of 2 cells with the learned potential PET-MAD, 64 runs (163 atoms): 2,132 to 4,833 s each on 4 vCPUs (AMD EPYC, Intel Xeon).", "r²SCAN relaxation, 127 runs (163 atoms): 269 to 2,180 s each on 16 vCPUs (AMD EPYC, Intel Xeon).", "HSE06 single point, 4 runs (163 atoms): 701 to 1,604 s each on 16 vCPUs (AMD EPYC, Intel Xeon)."]}